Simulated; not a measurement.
{"formula": "Ta5Mn", "space_group": "Cmmm", "property": "electric field gradients and quadrupole couplings", "method": {"name": "r²SCAN", "program": "dft", "known_error": "In our tests on 74 crystals, none a known magnet or with a U, 83 quadrupole couplings lay typically 10% from the measured ones, but small ones can be far off, and in four salts with nearly degenerate d orbitals Fe's Mössbauer splittings were mostly 1.6 to 3 times too large."}, "notes": ["The gradients are for atoms at rest. Vzz is the tensor's principal value of largest size. A coupling is the size of eQVzz/h, for the isotope's tabulated quadrupole moment Q (Stone, IAEA, INDC(NDS)-0833, 2021). A site's number counts its element's sites in the structure's order.", "Spin–orbit coupling is left out, which can move the gradients at and beside Ta. In our tests it moved some heavy elements' by next to nothing, and Bi's in Bi₂Se₃ by over half.", "The gradients are those of the magnetic state, whose order, uneven filling of the orbitals or slight distortion can give a site a gradient or an asymmetry that the structure's symmetry forbids. Where it makes a site's atoms differ, the largest is given. An NQR line leaves out the hyperfine field of that order, which would split it.", "The remaining notes are on the crystal's structure and ground state.", "r²SCAN can give a metal moments that are too large, or that the real one lacks, and can choose the wrong order."], "caution": "Some of these results are doubtful; see the notes after them.", "structure": {"cell": {"a": 4.589, "b": 13.667, "c": 3.284}, "sites": [["Ta", "2a", 0, 0, 0], ["Ta", "4i", 0, 0.3367, 0], ["Ta", "4j", 0, 0.1648, 0.5], ["Mn", "2c", 0.5, 0, 0.5]], "relaxed_in": "r²SCAN", "starting_structure": "a calculated one from the Alexandria database"}, "values": {"sites": {"Ta1": {"Vzz_1e21_V_per_m2": 4.77, "asymmetry": 0.4, "isotope": "181Ta", "quadrupole_coupling_size_MHz": 366, "highest_NQR_line_MHz": 77.1}, "Ta2": {"Vzz_1e21_V_per_m2": 2.42, "asymmetry": 0.98, "isotope": "181Ta", "quadrupole_coupling_size_MHz": 186, "highest_NQR_line_MHz": 35.7}, "Ta3": {"Vzz_1e21_V_per_m2": -6.52, "asymmetry": 0.1, "isotope": "181Ta", "quadrupole_coupling_size_MHz": 500, "highest_NQR_line_MHz": 107}, "Mn": {"Vzz_1e21_V_per_m2": 2.33, "asymmetry": 0.18, "Vzz_axis": "along c", "isotope": "55Mn", "quadrupole_coupling_size_MHz": 18.6, "highest_NQR_line_MHz": 5.54}}}, "ground_state": {"method": "r²SCAN", "program": "dft", "energy_above_hull_meV_per_atom": 88, "magnetic_order": "antiferromagnetic"}, "notes_on_the_results": {"notes": ["By Löwdin's projections, Mn's d orbitals hold 5.70 electrons, and dxy + dx²−y² − (dxz + dyz)/2 − dz² is −0.05, with z along the axis of Vzz. These counts move charge from anions to cations, so they compare only between sites with like neighbours, and to about 0.03 electron. A positive imbalance makes Vzz more positive, but uneven p orbitals, which aren't counted, often outweigh it.", "At Ta1, Ta2 and Ta3, a coarser mesh of k-points may change the gradient by up to a quarter, or by 0.04 × 10²¹ V/m² where it is small.", "Where the asymmetry is near 1, Vzz's sign and axis say little.", "The remaining notes are on the crystal's structure and ground state.", "Another structure of this formula, one from Alexandria in space group P4/mmm, lies 35 meV per atom below the crystal."]}, "run_times": {"this_property": ["r²SCAN single point with electric field gradients, 2 runs (12 atoms, spin-polarised): 40 s (440 k-points) and 78 s (910 k-points) on 16 vCPUs (Intel Xeon).", "r²SCAN single point (12 atoms, 432 k-points, spin-polarised): 42 s on 16 vCPUs (Intel Xeon).", "Together these used 43 vCPU-minutes."]}}